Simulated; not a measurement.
{"formula": "Pt", "space_group": "Fm-3m", "property": "lattice thermal conductivity", "of": {"temperature_K": 600}, "method": {"name": "the phonons' Boltzmann equation with three-phonon, four-phonon and isotope scattering but none by electrons, and wave-like tunnelling between branches, on forces from r²SCAN", "program": "The DFT code, phono3py 4.13 and FourPhonon 1.3, with our own scripts for the force constants", "known_error": "In our test on six metals, against the lattice's part in published calculations that have the electrons' scattering, three came within 15% and three were about 2 to 4 times too high, and four carbides and nitrides that we checked for their high values were 4 to 9 times too high."}, "notes": ["The conductivity is a mean over directions, for the perfect lattice as it is at 0 K, whether or not that survives to this temperature.", "The force constants were fitted to the forces in 66 randomly displaced supercells.", "In r²SCAN the crystal has no gap, or one of under 0.1 eV. Heat that electrons carry, which is most of a good metal's, is left out, and so is their scattering of phonons. In our test, InAs, InSb and black phosphorus, whose calculated gaps are under 0.1 eV, came within 13% of their measured conductivities. Cu, TiC and θ-TaN came within 15% of the lattice's part in published calculations that have that scattering, but W was 4 times as high. Al was about 2 to 3.5 times as high as published even without it.", "The strongest bonds set the cubic forces' share, which says little of a loosely held atom.", "The carriers' medians are weighted by the heat that each mode carries, and that of the free path needn't be the product of the other two. These medians follow whichever modes still carry the heat, so more scattering can raise them.", "Branches are counted from the lowest at each wavevector.", "The phonons' mesh has 29,791 wavevectors, and a listed mode's share of the heat is that of all its equivalent wavevectors together. The modes nearest Γ also stand for the longer waves that the mesh misses, so their shares, and those of the lowest frequencies, depend on the mesh. The four-phonon rates are sampled at random, so the lifetime and share of a mode that is scattered mostly that way can be far off.", "Tunnelling between branches is in the conductivity, and is left out of the shares of the heat and of the medians. Tunnelling isn't calculated again for any figure in grains, with one isotope or without four-phonon scattering.", "The grains' walls are taken to scatter every phonon.", "The heat capacity and the diffusivity too are the vibrations' alone.", "The supercells' electrons are smeared by 0.2 eV, which weakens any anomaly that comes from the Fermi surface.", "Wavevectors q are in the reciprocal axes of the conventional cell.", "The values leave out spin–orbit coupling."], "caution": "Some of these results are doubtful; see the notes after them.", "values": {"conductivity_W_per_m_K": 4.3, "isotopically_pure_conductivity_W_per_m_K": 4.3, "conductivity_in_100_nm_grains_W_per_m_K": 3.7, "lattice_thermal_diffusivity_mm2_per_s": 1.6, "isochoric_heat_capacity_MJ_per_m3_K": 2.69, "heat_carriers": {"median_free_path_nm": 3.6, "median_speed_km_per_s": 1.9, "median_lifetime_ps": 1.6, "percent_of_heat_capacity_that_carries_half_the_heat": 14}, "frequency_below_which_heat_is_carried_cm-1": {"50%": 89, "90%": 139}, "percent_of_heat_by_frequency_cm-1": {"0 to 20": 4, "20 to 40": 13, "40 to 60": 12, "60 to 80": 14, "80 to 100": 18, "100 to 120": 18, "120 to 140": 12, "140 to 160": 6, "over 160": 4}, "percent_of_heat_by_branch": {"1": 25, "2": 33, "3": 42}, "modes_that_carry_the_most_heat": [{"branch": 3, "at": "q = (2/31, 0, 0)", "equivalent_wavevectors": 6, "frequency_cm-1": 21, "speed_km_per_s": 3.9, "lifetime_ps": 140, "percent_of_heat": 4.5}, {"branch": 3, "at": "q = (3/31, 1/31, 1/31)", "equivalent_wavevectors": 24, "frequency_cm-1": 36, "speed_km_per_s": 3.9, "lifetime_ps": 27, "percent_of_heat": 2.7}, {"branch": 3, "at": "q = (1/31, 1/31, 1/31)", "equivalent_wavevectors": 8, "frequency_cm-1": 19, "speed_km_per_s": 4.1, "lifetime_ps": 35, "percent_of_heat": 1.8}, {"branch": 3, "at": "q = (2/31, 2/31, 0)", "equivalent_wavevectors": 12, "frequency_cm-1": 31, "speed_km_per_s": 4.0, "lifetime_ps": 25, "percent_of_heat": 1.4}, {"branch": 3, "at": "q = (4/31, 2/31, 0)", "equivalent_wavevectors": 24, "frequency_cm-1": 48, "speed_km_per_s": 3.8, "lifetime_ps": 15, "percent_of_heat": 1.2}, {"branch": 3, "at": "q = (3/31, 3/31, 1/31)", "equivalent_wavevectors": 24, "frequency_cm-1": 48, "speed_km_per_s": 3.8, "lifetime_ps": 13, "percent_of_heat": 1.2}, {"branch": 3, "at": "q = (5/31, 1/31, 1/31)", "equivalent_wavevectors": 24, "frequency_cm-1": 55, "speed_km_per_s": 3.6, "lifetime_ps": 12, "percent_of_heat": 0.9}, {"branch": 3, "at": "q = (4/31, 0, 0)", "equivalent_wavevectors": 6, "frequency_cm-1": 42, "speed_km_per_s": 3.7, "lifetime_ps": 39, "percent_of_heat": 0.8}], "heat_capacity_weighted_anharmonic_linewidth_percent_of_frequency": 4.4, "cubic_forces_at_classical_thermal_displacements_percent_of_harmonic": 22, "four_phonon_percent_of_heat_carrying_phonons_scattering": 15, "tunnelling_percent_of_conductivity": 1}, "structure": {"cell": {"a": 3.94}, "sites": [["Pt", "4a", 0, 0, 0]], "relaxed_in": "r²SCAN", "starting_structure": "a measured one from the Crystallography Open Database"}, "ground_state": {"method": "r²SCAN", "program": "dft", "energy_above_hull_meV_per_atom": 0, "magnetic_order": "none"}, "notes_on_the_results": {"notes": ["The conductivity would be 25% higher without four-phonon scattering, and 16% lower in the relaxation-time approximation.", "Our own correction for the longest sound waves, which phono3py's mesh samples poorly, gives 3% of the conductivity.", "At 600 K its phonons are strongly damped. Heat then also shifts their frequencies, which is left out, and can change the value by a third or more.", "A separate calculation of its harmonic spectrum, by frozen waves, found no imaginary mode at its own wavevectors.", "The remaining notes are on the crystal's structure and ground state.", "Learned potentials relaxed some other structures of this formula and put them higher, and DFT didn't calculate them, so one may still be lower."]}, "run_times": {"this_property": ["Drawing of randomly displaced supercells: 1 s on 4 vCPUs (Intel Xeon).", "r²SCAN single point, 68 runs: from 11 s (17 atoms, 75 k-points) to 90 s (29 atoms, 84 k-points) on 16 vCPUs, summing to 35 min.", "r²SCAN single point, 2 runs (16 atoms, 75 k-points): 46 to 51 s each on 4 vCPUs (AMD EPYC).", "phono3py and FourPhonon, phonon Boltzmann transport with three-phonon scattering and randomly sampled four-phonon processes, after a fit of force constants to given forces (1 atom, 29,791 three-phonon q-points): 5.5 min on 16 vCPUs (AMD EPYC).", "Together these used 11 vCPU-hours."]}}